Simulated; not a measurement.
{"material": "amorphous Ti₀.₉Si₀.₁O₂ on GaN", "family": "amorphous insulators on GaN and silicon carbide", "design": {"channel": "GaN", "host": "Ti", "guest": "Si", "share": 0.1, "nitrogen": 0}, "what": "one periodic stack of amorphous Ti₀.₉Si₀.₁O₂ and GaN(0001), with two interfaces", "formula": "Ga120Ti33H18N120O83Si4", "method": "Quenched from the melt with the learned potential PET-MAD, and partly relaxed in r²SCAN with the channel's inner planes held. The barriers use this stack's line-up, HSE06 edges for the channel, and dielectric-dependent PBE0 edges for the vibrating glass. The channel is two mirrored halves, whose backs are capped with hydrogen and face each other across a gap.", "check_against_measurements": {"summary": "Barriers for holes were compared with 18 photoemission values from three groups, mostly of simple oxides on GaN. A change of insulator within one group's values was 0.63 eV off, against 1.03 eV for predicting no change, but among the metal oxides alone it was hardly better than predicting no change. Barriers for electrons failed the same check (1.6 eV off, no better than no change), and oxynitrides, the interface's own dipole and the other properties are unchecked.", "properties": {"barrier for holes": {"bar": "missed, with an error in a change of 0.63 eV, where 0.5 was allowed and predicting no change gives 1.03", "least_change_taken_as_resolved": "0.65 eV"}}, "failed": {"barrier for electrons": "an error in a change of 1.63 eV, against a bar of 0.50 and 1.60 for predicting no change"}}, "known_limit": "Against 12 measured cases on GaN and SiC, ten of this method's conduction edges were within about 0.8 eV, as often high as low. MgO's was about 3 eV too low, and that of an oxide of Al and Ti 1.5 eV too high. So a change in the barrier for electrons between insulators was no better than predicting none.", "caveats": ["By our own rule, a cell is partly crystallised if its cations' strongest Bragg peak is over half a perfect crystal's. Glassy ones have 0.15 to 0.4 of it, and some lie between.", "The hybrid's gaps of these glasses can miss those of real films by about 2 eV either way. Silica's is 9.9 eV against a measured 8.9 (Afanas'ev and Stesmans, 2000), and MgO's barriers on GaN are 2.3 eV for holes and 0.1 for electrons, against a measured 1.2 and 2.8 (Supardan and colleagues, 2019)."], "against_photoemission": "This very pair wasn't compared. In the check's TiO₂ on GaN, the insulator's conduction edge over the channel's valence edge is 0.53 eV above one group's measured value, and the barrier for holes is 0.34 eV above one group's measured value. This design may miss by another amount.", "quench_ps": 13.8, "partly_crystallised": false, "strongest_bragg_peak_of_the_cations": 0.174, "barriers_ev": {"electrons": 0.665, "holes": 1.182}, "r2scan_gap_at_one_k_point_ev": 2.212, "largest_force_left_ev_angstrom": 0.096, "structure_from_learned_potential": {"lattice_angstrom": [[9.567, 5.524, 0.0], [-9.567, 5.524, 0.0], [0.0, 0.0, 45.909]], "sites_fractional": [["Ga", 0.0023, 0.5077, 0.6139], ["Ga", 0.1721, 0.8401, 0.6096], ["Ga", 0.0064, 0.0077, 0.6098], ["Ga", 0.1698, 0.339, 0.6096], ["Ga", 0.3431, 0.6769, 0.6111], ["Ga", 0.3353, 0.1724, 0.6102], ["Ga", 0.5077, 0.5021, 0.6132], ["Ga", 0.6698, 0.84, 0.6099], ["Ga", 0.5079, 0.0095, 0.612], ["Ga", 0.6711, 0.3389, 0.6105], ["Ga", 0.8369, 0.6793, 0.6121], ["Ga", 0.8385, 0.1747, 0.6102], ["N", 0.171, 0.6701, 0.5983], ["N", 0.3407, 0.0073, 0.5974], ["N", 0.1691, 0.1727, 0.5957], ["N", 0.3409, 0.5062, 0.5988], ["N", 0.5068, 0.844, 0.5962], ["N", 0.5032, 0.336, 0.5967], ["N", 0.6676, 0.6715, 0.5972], ["N", 0.838, 0.0072, 0.5968], ["N", 0.6719, 0.173, 0.5964], ["N", 0.8383, 0.5113, 0.5988], ["N", 0.0057, 0.8403, 0.5964], ["N", 0.0044, 0.3437, 0.597], ["Ga", 0.1668, 0.6662, 0.5552], ["Ga", 0.3351, 0.0013, 0.5547], ["Ga", 0.1667, 0.167, 0.5539], ["Ga", 0.3353, 0.5011, 0.5553], ["Ga", 0.5011, 0.8352, 0.5543], ["Ga", 0.5004, 0.3338, 0.5546], ["Ga", 0.6665, 0.6668, 0.5549], ["Ga", 0.8339, 0.001, 0.5544], ["Ga", 0.6669, 0.1669, 0.5545], ["Ga", 0.8346, 0.5019, 0.5555], ["Ga", 0.0003, 0.8339, 0.5544], ["Ga", 0.0004, 0.3351, 0.5547], ["N", 0.0, 0.5, 0.5406], ["N", 0.1667, 0.8333, 0.5406], ["N", 0.0, 0.0, 0.5406], ["N", 0.1667, 0.3333, 0.5406], ["N", 0.3333, 0.6667, 0.5406], ["N", 0.3333, 0.1667, 0.5406], ["N", 0.5, 0.5, 0.5406], ["N", 0.6667, 0.8333, 0.5406], ["N", 0.5, 0.0, 0.5406], ["N", 0.6667, 0.3333, 0.5406], ["N", 0.8333, 0.6667, 0.5406], ["N", 0.8333, 0.1667, 0.5406], ["Ga", 0.0, 0.5, 0.498], ["Ga", 0.1667, 0.8333, 0.498], ["Ga", 0.0, 0.0, 0.498], ["Ga", 0.1667, 0.3333, 0.498], ["Ga", 0.3333, 0.6667, 0.498], ["Ga", 0.3333, 0.1667, 0.498], ["Ga", 0.5, 0.5, 0.498], ["Ga", 0.6667, 0.8333, 0.498], ["Ga", 0.5, 0.0, 0.498], ["Ga", 0.6667, 0.3333, 0.498], ["Ga", 0.8333, 0.6667, 0.498], ["Ga", 0.8333, 0.1667, 0.498], ["N", 0.1667, 0.6667, 0.4841], ["N", 0.3333, 1.0, 0.4841], ["N", 0.1667, 0.1667, 0.4841], ["N", 0.3333, 0.5, 0.4841], ["N", 0.5, 0.8333, 0.4841], ["N", 0.5, 0.3333, 0.4841], ["N", 0.6667, 0.6667, 0.4841], ["N", 0.8333, 1.0, 0.4841], ["N", 0.6667, 0.1667, 0.4841], ["N", 0.8333, 0.5, 0.4841], ["N", 0.0, 0.8333, 0.4841], ["N", 1.0, 0.3333, 0.4841], ["Ga", 0.1667, 0.6667, 0.4414], ["Ga", 0.3333, 1.0, 0.4414], ["Ga", 0.1667, 0.1667, 0.4414], ["Ga", 0.3333, 0.5, 0.4414], ["Ga", 0.5, 0.8333, 0.4414], ["Ga", 0.5, 0.3333, 0.4414], ["Ga", 0.6667, 0.6667, 0.4414], ["Ga", 0.8333, 1.0, 0.4414], ["Ga", 0.6667, 0.1667, 0.4414], ["Ga", 0.8333, 0.5, 0.4414], ["Ga", 0.0, 0.8333, 0.4414], ["Ga", 1.0, 0.3333, 0.4414], ["N", 0.0, 0.5, 0.4275], ["N", 0.1667, 0.8333, 0.4275], ["N", 0.0, 0.0, 0.4275], ["N", 0.1667, 0.3333, 0.4275], ["N", 0.3333, 0.6667, 0.4275], ["N", 0.3333, 0.1667, 0.4275], ["N", 0.5, 0.5, 0.4275], ["N", 0.6667, 0.8333, 0.4275], ["N", 0.5, 0.0, 0.4275], ["N", 0.6667, 0.3333, 0.4275], ["N", 0.8333, 0.6667, 0.4275], ["N", 0.8333, 0.1667, 0.4275], ["Ga", 0.0, 0.5, 0.3849], ["Ga", 0.1667, 0.8333, 0.3849], ["Ga", 0.0, 0.0, 0.3849], ["Ga", 0.1667, 0.3333, 0.3849], ["Ga", 0.3333, 0.6667, 0.3849], ["Ga", 0.3333, 0.1667, 0.3849], ["Ga", 0.5, 0.5, 0.3849], ["Ga", 0.6667, 0.8333, 0.3849], ["Ga", 0.5, 0.0, 0.3849], ["Ga", 0.6667, 0.3333, 0.3849], ["Ga", 0.8333, 0.6667, 0.3849], ["Ga", 0.8333, 0.1667, 0.3849], ["N", 0.1667, 0.6667, 0.3709], ["N", 0.3333, 1.0, 0.3709], ["N", 0.1667, 0.1667, 0.3709], ["N", 0.3333, 0.5, 0.3709], ["N", 0.5, 0.8333, 0.3709], ["N", 0.5, 0.3333, 0.3709], ["N", 0.6667, 0.6667, 0.3709], ["N", 0.8333, 1.0, 0.3709], ["N", 0.6667, 0.1667, 0.3709], ["N", 0.8333, 0.5, 0.3709], ["N", 0.0, 0.8333, 0.3709], ["N", 1.0, 0.3333, 0.3709], ["H", 0.3333, 1.0, 0.3487], ["H", 0.1667, 0.1667, 0.3487], ["H", 0.3333, 0.5, 0.3487], ["H", 0.5, 0.8333, 0.3487], ["H", 0.6667, 0.6667, 0.3487], ["H", 0.6667, 0.1667, 0.3487], ["H", 0.8333, 0.5, 0.3487], ["H", 0.0, 0.8333, 0.3487], ["H", 1.0, 0.3333, 0.3487], ["Ga", 0.9968, 0.4955, 0.0], ["Ga", 0.163, 0.8299, 0.0005], ["Ga", 0.9987, 0.9954, 0.9996], ["Ga", 0.1659, 0.3302, 0.0018], ["Ga", 0.3291, 0.6589, 0.9993], ["Ga", 0.3304, 0.1601, 0.0036], ["Ga", 0.4957, 0.4942, 0.0014], ["Ga", 0.6607, 0.8257, 0.9989], ["Ga", 0.4966, 0.9922, 0.0012], ["Ga", 0.6625, 0.3291, 0.0009], ["Ga", 0.8314, 0.6651, 0.9985], ["Ga", 0.8311, 0.1635, 0.9999], ["N", 0.1638, 0.6627, 0.0132], ["N", 0.3306, 0.9923, 0.0156], ["N", 0.1628, 0.1609, 0.0146], ["N", 0.3324, 0.4974, 0.0152], ["N", 0.4968, 0.8261, 0.0143], ["N", 0.4977, 0.3296, 0.0154], ["N", 0.665, 0.6627, 0.0137], ["N", 0.8294, 0.9944, 0.0124], ["N", 0.6621, 0.1612, 0.0142], ["N", 0.8298, 0.4988, 0.0137], ["N", 0.9959, 0.8282, 0.0141], ["N", 0.9983, 0.3295, 0.0145], ["Ga", 0.1667, 0.6662, 0.056], ["Ga", 0.3331, 0.9984, 0.0573], ["Ga", 0.1657, 0.1657, 0.0569], ["Ga", 0.3337, 0.5003, 0.057], ["Ga", 0.4998, 0.832, 0.0564], ["Ga", 0.5004, 0.3335, 0.0572], ["Ga", 0.6671, 0.6666, 0.0561], ["Ga", 0.8326, 0.999, 0.0557], ["Ga", 0.666, 0.166, 0.0565], ["Ga", 0.8331, 0.5007, 0.0562], ["Ga", 0.9993, 0.8324, 0.0564], ["Ga", 0.9997, 0.333, 0.0566], ["N", 0.0, 0.5, 0.0705], ["N", 0.1667, 0.8333, 0.0705], ["N", 0.0, 0.0, 0.0705], ["N", 0.1667, 0.3333, 0.0705], ["N", 0.3333, 0.6667, 0.0705], ["N", 0.3333, 0.1667, 0.0705], ["N", 0.5, 0.5, 0.0705], ["N", 0.6667, 0.8333, 0.0705], ["N", 0.5, 0.0, 0.0705], ["N", 0.6667, 0.3333, 0.0705], ["N", 0.8333, 0.6667, 0.0705], ["N", 0.8333, 0.1667, 0.0705], ["Ga", 0.0, 0.5, 0.1131], ["Ga", 0.1667, 0.8333, 0.1131], ["Ga", 0.0, 0.0, 0.1131], ["Ga", 0.1667, 0.3333, 0.1131], ["Ga", 0.3333, 0.6667, 0.1131], ["Ga", 0.3333, 0.1667, 0.1131], ["Ga", 0.5, 0.5, 0.1131], ["Ga", 0.6667, 0.8333, 0.1131], ["Ga", 0.5, 0.0, 0.1131], ["Ga", 0.6667, 0.3333, 0.1131], ["Ga", 0.8333, 0.6667, 0.1131], ["Ga", 0.8333, 0.1667, 0.1131], ["N", 0.1667, 0.6667, 0.1271], ["N", 0.3333, 1.0, 0.1271], ["N", 0.1667, 0.1667, 0.1271], ["N", 0.3333, 0.5, 0.1271], ["N", 0.5, 0.8333, 0.1271], ["N", 0.5, 0.3333, 0.1271], ["N", 0.6667, 0.6667, 0.1271], ["N", 0.8333, 1.0, 0.1271], ["N", 0.6667, 0.1667, 0.1271], ["N", 0.8333, 0.5, 0.1271], ["N", 0.0, 0.8333, 0.1271], ["N", 1.0, 0.3333, 0.1271], ["Ga", 0.1667, 0.6667, 0.1697], ["Ga", 0.3333, 1.0, 0.1697], ["Ga", 0.1667, 0.1667, 0.1697], ["Ga", 0.3333, 0.5, 0.1697], ["Ga", 0.5, 0.8333, 0.1697], ["Ga", 0.5, 0.3333, 0.1697], ["Ga", 0.6667, 0.6667, 0.1697], ["Ga", 0.8333, 1.0, 0.1697], ["Ga", 0.6667, 0.1667, 0.1697], ["Ga", 0.8333, 0.5, 0.1697], ["Ga", 0.0, 0.8333, 0.1697], ["Ga", 1.0, 0.3333, 0.1697], ["N", 0.0, 0.5, 0.1837], ["N", 0.1667, 0.8333, 0.1837], ["N", 0.0, 0.0, 0.1837], ["N", 0.1667, 0.3333, 0.1837], ["N", 0.3333, 0.6667, 0.1837], ["N", 0.3333, 0.1667, 0.1837], ["N", 0.5, 0.5, 0.1837], ["N", 0.6667, 0.8333, 0.1837], ["N", 0.5, 0.0, 0.1837], ["N", 0.6667, 0.3333, 0.1837], ["N", 0.8333, 0.6667, 0.1837], ["N", 0.8333, 0.1667, 0.1837], ["Ga", 0.0, 0.5, 0.2263], ["Ga", 0.1667, 0.8333, 0.2263], ["Ga", 0.0, 0.0, 0.2263], ["Ga", 0.1667, 0.3333, 0.2263], ["Ga", 0.3333, 0.6667, 0.2263], ["Ga", 0.3333, 0.1667, 0.2263], ["Ga", 0.5, 0.5, 0.2263], ["Ga", 0.6667, 0.8333, 0.2263], ["Ga", 0.5, 0.0, 0.2263], ["Ga", 0.6667, 0.3333, 0.2263], ["Ga", 0.8333, 0.6667, 0.2263], ["Ga", 0.8333, 0.1667, 0.2263], ["N", 0.1667, 0.6667, 0.2402], ["N", 0.3333, 1.0, 0.2402], ["N", 0.1667, 0.1667, 0.2402], ["N", 0.3333, 0.5, 0.2402], ["N", 0.5, 0.8333, 0.2402], ["N", 0.5, 0.3333, 0.2402], ["N", 0.6667, 0.6667, 0.2402], ["N", 0.8333, 1.0, 0.2402], ["N", 0.6667, 0.1667, 0.2402], ["N", 0.8333, 0.5, 0.2402], ["N", 0.0, 0.8333, 0.2402], ["N", 1.0, 0.3333, 0.2402], ["H", 0.3333, 1.0, 0.2625], ["H", 0.1667, 0.1667, 0.2625], ["H", 0.3333, 0.5, 0.2625], ["H", 0.5, 0.8333, 0.2625], ["H", 0.6667, 0.6667, 0.2625], ["H", 0.6667, 0.1667, 0.2625], ["H", 0.8333, 0.5, 0.2625], ["H", 0.0, 0.8333, 0.2625], ["H", 1.0, 0.3333, 0.2625], ["O", 0.6203, 0.4607, 0.9143], ["Ti", 0.3074, 0.6647, 0.7139], ["Ti", 0.1517, 0.1936, 0.831], ["Ti", 0.574, 0.7329, 0.8841], ["Ti", 0.5241, 0.851, 0.6738], ["O", 0.5398, 0.0261, 0.6526], ["O", 0.1879, 0.0716, 0.8069], ["O", 0.3264, 0.8369, 0.9158], ["O", 0.4627, 0.1479, 0.9174], ["O", 0.5799, 0.585, 0.8101], ["O", 0.1561, 0.5285, 0.6979], ["Ti", 0.0308, 0.8698, 0.8166], ["O", 0.4951, 0.5161, 0.8681], ["O", 0.9485, 0.9389, 0.9028], ["Ti", 0.0806, 0.7485, 0.7503], ["Si", 0.9167, 0.9927, 0.8727], ["Ti", 0.9285, 0.6062, 0.8702], ["O", 0.3043, 0.5797, 0.8084], ["O", 0.0041, 0.5012, 0.6548], ["Ti", 0.0086, 0.3362, 0.8834], ["O", 0.2969, 0.1781, 0.6489], ["O", 0.6204, 0.784, 0.9589], ["O", 0.5732, 0.2429, 0.6978], ["O", 0.7107, 0.7162, 0.9042], ["O", 0.4026, 0.7295, 0.6487], ["Ti", 0.9526, 0.5392, 0.6962], ["O", 0.5154, 0.7234, 0.8436], ["O", 0.327, 0.6385, 0.9593], ["O", 0.0798, 0.7823, 0.7886], ["O", 0.984, 0.4773, 0.8597], ["O", 0.4525, 0.6212, 0.9166], ["Ti", 0.6063, 0.4362, 0.7947], ["O", 0.2408, 0.705, 0.8614], ["Ti", 0.1786, 0.1912, 0.6729], ["O", 0.0229, 0.7112, 0.9019], ["O", 0.7996, 0.5406, 0.689], ["O", 0.2312, 0.7019, 0.7506], ["O", 0.3362, 0.0609, 0.7576], ["O", 0.9904, 0.0099, 0.6508], ["O", 0.227, 0.2061, 0.8672], ["Ti", 0.654, 0.6404, 0.9391], ["O", 0.5037, 0.4785, 0.961], ["Ti", 0.6107, 0.4227, 0.6802], ["Ti", 0.3333, 0.9839, 0.9412], ["Ti", 0.67, 0.1895, 0.6764], ["O", 0.8004, 0.2501, 0.7837], ["O", 0.0263, 0.7524, 0.8463], ["O", 0.8203, 0.1825, 0.9608], ["O", 0.6861, 0.0362, 0.6978], ["Ti", 0.2931, 0.4375, 0.9328], ["O", 0.1639, 0.8589, 0.9606], ["O", 0.1996, 0.9833, 0.9131], ["O", 0.2346, 0.2091, 0.7491], ["Ti", 0.8509, 0.1176, 0.7871], ["O", 0.6975, 0.8644, 0.651], ["O", 0.1971, 0.3422, 0.9631], ["O", 0.2862, 0.3255, 0.6976], ["Ti", 0.8459, 0.0472, 0.7121], ["O", 0.8504, 0.8044, 0.8089], ["O", 0.4873, 0.7209, 0.7019], ["O", 0.5703, 0.8705, 0.9031], ["O", 0.8689, 0.3405, 0.6986], ["Ti", 0.0188, 0.8806, 0.9324], ["O", 0.0578, 0.5366, 0.8012], ["Si", 0.211, 0.0588, 0.7372], ["Ti", 0.2172, 0.8278, 0.8845], ["O", 0.324, 0.34, 0.8141], ["O", 0.6741, 0.3246, 0.6501], ["O", 0.0058, 0.1872, 0.6956], ["O", 0.3355, 0.5378, 0.7442], ["O", 0.9389, 0.1494, 0.8754], ["O", 0.6619, 0.327, 0.96], ["O", 0.7425, 0.5308, 0.863], ["Ti", 0.2249, 0.8909, 0.6854], ["O", 0.479, 0.3776, 0.7651], ["O", 0.9462, 0.5619, 0.7422], ["O", 0.0034, 0.1872, 0.81], ["O", 0.3047, 0.9908, 0.8642], ["O", 0.7079, 0.951, 0.8034], ["O", 0.1432, 0.3189, 0.6498], ["Ti", 0.4638, 0.7892, 0.937], ["O", 0.0858, 0.7431, 0.7045], ["O", 0.8466, 0.7365, 0.65], ["O", 0.008, 0.9836, 0.9598], ["O", 0.1832, 0.8574, 0.6492], ["Ti", 0.1557, 0.5556, 0.8369], ["O", 0.0174, 0.9979, 0.8462], ["Ti", 0.9997, 0.3334, 0.6718], ["O", 0.1473, 0.4076, 0.9093], ["Ti", 0.2085, 0.5424, 0.7715], ["O", 0.5468, 0.4849, 0.6513], ["O", 0.9641, 0.4768, 0.961], ["O", 0.543, 0.4742, 0.7126], ["Ti", 0.4136, 0.52, 0.8306], ["O", 0.8234, 0.6936, 0.9574], ["Ti", 0.9108, 0.4347, 0.7756], ["Ti", 0.8261, 0.3291, 0.9436], ["O", 0.4655, 0.9441, 0.9614], ["O", 0.5122, 0.2555, 0.8066], ["O", 0.3445, 0.3063, 0.9189], ["Ti", 0.6903, 0.804, 0.8224], ["O", 0.5065, 0.2865, 0.8692], ["O", 0.1723, 0.4114, 0.8506], ["O", 0.055, 0.3976, 0.7593], ["O", 0.8663, 0.3305, 0.905], ["Si", 0.845, 0.8697, 0.6628], ["Ti", 0.3375, 0.1495, 0.8838], ["Ti", 0.354, 0.1933, 0.7845], ["O", 0.8483, 0.2093, 0.6502], ["Si", 0.5903, 0.4475, 0.8789], ["O", 0.3611, 0.851, 0.6967], ["Ti", 0.3821, 0.4023, 0.731], ["Ti", 0.4871, 0.299, 0.939], ["O", 0.0713, 0.9123, 0.7439], ["O", 0.782, 0.4872, 0.7885], ["O", 0.8653, 0.0604, 0.7512], ["O", 0.2227, 0.0532, 0.7014], ["O", 0.3646, 0.1494, 0.9649], ["O", 0.7595, 0.8767, 0.8603], ["O", 0.8439, 0.8916, 0.6978]]}, "structure_after_r2scan": {"lattice_angstrom": [[9.567, 5.524, 0.0], [-9.567, 5.524, 0.0], [0.0, 0.0, 45.909]], "sites_fractional": [["Ga", 0.0007, 0.5054, 0.6137], ["Ga", 0.1709, 0.8384, 0.6093], ["Ga", 0.0043, 0.0054, 0.6097], ["Ga", 0.1676, 0.3366, 0.6097], ["Ga", 0.3416, 0.6749, 0.6109], ["Ga", 0.3338, 0.1707, 0.6101], ["Ga", 0.5063, 0.5002, 0.6129], ["Ga", 0.6685, 0.8382, 0.6098], ["Ga", 0.5068, 0.0073, 0.6118], ["Ga", 0.6694, 0.3367, 0.6102], ["Ga", 0.8357, 0.6771, 0.6117], ["Ga", 0.8371, 0.1734, 0.6104], ["N", 0.1698, 0.6685, 0.5982], ["N", 0.3397, 0.0059, 0.5973], ["N", 0.1674, 0.1708, 0.5958], ["N", 0.339, 0.5039, 0.5988], ["N", 0.5057, 0.8422, 0.5961], ["N", 0.5018, 0.3344, 0.5966], ["N", 0.6664, 0.6699, 0.5971], ["N", 0.8368, 0.0059, 0.5968], ["N", 0.6708, 0.1713, 0.5964], ["N", 0.8367, 0.509, 0.5986], ["N", 0.0047, 0.839, 0.5963], ["N", 0.003, 0.342, 0.597], ["Ga", 0.1666, 0.6659, 0.5552], ["Ga", 0.3351, 0.0013, 0.5547], ["Ga", 0.1666, 0.1669, 0.554], ["Ga", 0.3349, 0.5006, 0.5554], ["Ga", 0.5011, 0.8351, 0.5543], ["Ga", 0.5002, 0.3336, 0.5546], ["Ga", 0.6663, 0.6665, 0.5548], ["Ga", 0.8337, 0.001, 0.5545], ["Ga", 0.6668, 0.1667, 0.5545], ["Ga", 0.8344, 0.5016, 0.5554], ["Ga", 0.0002, 0.8338, 0.5543], ["Ga", 0.0002, 0.3348, 0.5547], ["N", 0.0, 0.5, 0.5406], ["N", 0.1667, 0.8333, 0.5406], ["N", 0.0, 0.0, 0.5406], ["N", 0.1667, 0.3333, 0.5406], ["N", 0.3333, 0.6667, 0.5406], ["N", 0.3333, 0.1667, 0.5406], ["N", 0.5, 0.5, 0.5406], ["N", 0.6667, 0.8333, 0.5406], ["N", 0.5, 0.0, 0.5406], ["N", 0.6667, 0.3333, 0.5406], ["N", 0.8333, 0.6667, 0.5406], ["N", 0.8333, 0.1667, 0.5406], ["Ga", 0.0, 0.5, 0.498], ["Ga", 0.1667, 0.8333, 0.498], ["Ga", 0.0, 0.0, 0.498], ["Ga", 0.1667, 0.3333, 0.498], ["Ga", 0.3333, 0.6667, 0.498], ["Ga", 0.3333, 0.1667, 0.498], ["Ga", 0.5, 0.5, 0.498], ["Ga", 0.6667, 0.8333, 0.498], ["Ga", 0.5, 0.0, 0.498], ["Ga", 0.6667, 0.3333, 0.498], ["Ga", 0.8333, 0.6667, 0.498], ["Ga", 0.8333, 0.1667, 0.498], ["N", 0.1667, 0.6667, 0.4841], ["N", 0.3333, 1.0, 0.4841], ["N", 0.1667, 0.1667, 0.4841], ["N", 0.3333, 0.5, 0.4841], ["N", 0.5, 0.8333, 0.4841], ["N", 0.5, 0.3333, 0.4841], ["N", 0.6667, 0.6667, 0.4841], ["N", 0.8333, 1.0, 0.4841], ["N", 0.6667, 0.1667, 0.4841], ["N", 0.8333, 0.5, 0.4841], ["N", 0.0, 0.8333, 0.4841], ["N", 1.0, 0.3333, 0.4841], ["Ga", 0.1667, 0.6667, 0.4414], ["Ga", 0.3333, 1.0, 0.4414], ["Ga", 0.1667, 0.1667, 0.4414], ["Ga", 0.3333, 0.5, 0.4414], ["Ga", 0.5, 0.8333, 0.4414], ["Ga", 0.5, 0.3333, 0.4414], ["Ga", 0.6667, 0.6667, 0.4414], ["Ga", 0.8333, 1.0, 0.4414], ["Ga", 0.6667, 0.1667, 0.4414], ["Ga", 0.8333, 0.5, 0.4414], ["Ga", 0.0, 0.8333, 0.4414], ["Ga", 1.0, 0.3333, 0.4414], ["N", 0.0, 0.5, 0.4275], ["N", 0.1667, 0.8333, 0.4275], ["N", 0.0, 0.0, 0.4275], ["N", 0.1667, 0.3333, 0.4275], ["N", 0.3333, 0.6667, 0.4275], ["N", 0.3333, 0.1667, 0.4275], ["N", 0.5, 0.5, 0.4275], ["N", 0.6667, 0.8333, 0.4275], ["N", 0.5, 0.0, 0.4275], ["N", 0.6667, 0.3333, 0.4275], ["N", 0.8333, 0.6667, 0.4275], ["N", 0.8333, 0.1667, 0.4275], ["Ga", 0.0, 0.5, 0.3849], ["Ga", 0.1667, 0.8333, 0.3849], ["Ga", 0.0, 0.0, 0.3849], ["Ga", 0.1667, 0.3333, 0.3849], ["Ga", 0.3333, 0.6667, 0.3849], ["Ga", 0.3333, 0.1667, 0.3849], ["Ga", 0.5, 0.5, 0.3849], ["Ga", 0.6667, 0.8333, 0.3849], ["Ga", 0.5, 0.0, 0.3849], ["Ga", 0.6667, 0.3333, 0.3849], ["Ga", 0.8333, 0.6667, 0.3849], ["Ga", 0.8333, 0.1667, 0.3849], ["N", 0.1667, 0.6667, 0.3709], ["N", 0.3333, 1.0, 0.3709], ["N", 0.1667, 0.1667, 0.3709], ["N", 0.3333, 0.5, 0.3709], ["N", 0.5, 0.8333, 0.3709], ["N", 0.5, 0.3333, 0.3709], ["N", 0.6667, 0.6667, 0.3709], ["N", 0.8333, 1.0, 0.3709], ["N", 0.6667, 0.1667, 0.3709], ["N", 0.8333, 0.5, 0.3709], ["N", 0.0, 0.8333, 0.3709], ["N", 1.0, 0.3333, 0.3709], ["H", 0.3333, 1.0, 0.3487], ["H", 0.1667, 0.1667, 0.3487], ["H", 0.3333, 0.5, 0.3487], ["H", 0.5, 0.8333, 0.3487], ["H", 0.6667, 0.6667, 0.3487], ["H", 0.6667, 0.1667, 0.3487], ["H", 0.8333, 0.5, 0.3487], ["H", 0.0, 0.8333, 0.3487], ["H", 1.0, 0.3333, 0.3487], ["Ga", 0.9959, 0.4948, 0.9997], ["Ga", 0.162, 0.83, 0.0005], ["Ga", 0.9984, 0.9965, 0.9997], ["Ga", 0.1653, 0.3299, 0.0017], ["Ga", 0.3284, 0.6581, 0.999], ["Ga", 0.3306, 0.1602, 0.0036], ["Ga", 0.4954, 0.4939, 0.0013], ["Ga", 0.6599, 0.8254, 0.9987], ["Ga", 0.4959, 0.9914, 0.0012], ["Ga", 0.6626, 0.329, 0.0007], ["Ga", 0.8314, 0.6659, 0.9983], ["Ga", 0.8305, 0.1634, 0.9999], ["N", 0.1633, 0.6625, 0.0129], ["N", 0.3301, 0.9919, 0.0155], ["N", 0.1631, 0.1611, 0.0146], ["N", 0.3321, 0.4969, 0.0151], ["N", 0.4961, 0.8251, 0.0141], ["N", 0.498, 0.3297, 0.0152], ["N", 0.6647, 0.6626, 0.0135], ["N", 0.8286, 0.9941, 0.0124], ["N", 0.6616, 0.161, 0.0141], ["N", 0.8297, 0.4992, 0.0134], ["N", 0.9955, 0.829, 0.014], ["N", 0.9976, 0.3294, 0.0144], ["Ga", 0.1666, 0.6661, 0.0559], ["Ga", 0.3331, 0.9984, 0.0573], ["Ga", 0.1657, 0.1659, 0.057], ["Ga", 0.3336, 0.5003, 0.0569], ["Ga", 0.4996, 0.8318, 0.0564], ["Ga", 0.5005, 0.3336, 0.0572], ["Ga", 0.6671, 0.6666, 0.0561], ["Ga", 0.8324, 0.999, 0.0558], ["Ga", 0.6659, 0.1659, 0.0565], ["Ga", 0.833, 0.5007, 0.0561], ["Ga", 0.9991, 0.8325, 0.0564], ["Ga", 0.9996, 0.3331, 0.0566], ["N", 0.0, 0.5, 0.0705], ["N", 0.1667, 0.8333, 0.0705], ["N", 0.0, 0.0, 0.0705], ["N", 0.1667, 0.3333, 0.0705], ["N", 0.3333, 0.6667, 0.0705], ["N", 0.3333, 0.1667, 0.0705], ["N", 0.5, 0.5, 0.0705], ["N", 0.6667, 0.8333, 0.0705], ["N", 0.5, 0.0, 0.0705], ["N", 0.6667, 0.3333, 0.0705], ["N", 0.8333, 0.6667, 0.0705], ["N", 0.8333, 0.1667, 0.0705], ["Ga", 0.0, 0.5, 0.1131], ["Ga", 0.1667, 0.8333, 0.1131], ["Ga", 0.0, 0.0, 0.1131], ["Ga", 0.1667, 0.3333, 0.1131], ["Ga", 0.3333, 0.6667, 0.1131], ["Ga", 0.3333, 0.1667, 0.1131], ["Ga", 0.5, 0.5, 0.1131], ["Ga", 0.6667, 0.8333, 0.1131], ["Ga", 0.5, 0.0, 0.1131], ["Ga", 0.6667, 0.3333, 0.1131], ["Ga", 0.8333, 0.6667, 0.1131], ["Ga", 0.8333, 0.1667, 0.1131], ["N", 0.1667, 0.6667, 0.1271], ["N", 0.3333, 1.0, 0.1271], ["N", 0.1667, 0.1667, 0.1271], ["N", 0.3333, 0.5, 0.1271], ["N", 0.5, 0.8333, 0.1271], ["N", 0.5, 0.3333, 0.1271], ["N", 0.6667, 0.6667, 0.1271], ["N", 0.8333, 1.0, 0.1271], ["N", 0.6667, 0.1667, 0.1271], ["N", 0.8333, 0.5, 0.1271], ["N", 0.0, 0.8333, 0.1271], ["N", 1.0, 0.3333, 0.1271], ["Ga", 0.1667, 0.6667, 0.1697], ["Ga", 0.3333, 1.0, 0.1697], ["Ga", 0.1667, 0.1667, 0.1697], ["Ga", 0.3333, 0.5, 0.1697], ["Ga", 0.5, 0.8333, 0.1697], ["Ga", 0.5, 0.3333, 0.1697], ["Ga", 0.6667, 0.6667, 0.1697], ["Ga", 0.8333, 1.0, 0.1697], ["Ga", 0.6667, 0.1667, 0.1697], ["Ga", 0.8333, 0.5, 0.1697], ["Ga", 0.0, 0.8333, 0.1697], ["Ga", 1.0, 0.3333, 0.1697], ["N", 0.0, 0.5, 0.1837], ["N", 0.1667, 0.8333, 0.1837], ["N", 0.0, 0.0, 0.1837], ["N", 0.1667, 0.3333, 0.1837], ["N", 0.3333, 0.6667, 0.1837], ["N", 0.3333, 0.1667, 0.1837], ["N", 0.5, 0.5, 0.1837], ["N", 0.6667, 0.8333, 0.1837], ["N", 0.5, 0.0, 0.1837], ["N", 0.6667, 0.3333, 0.1837], ["N", 0.8333, 0.6667, 0.1837], ["N", 0.8333, 0.1667, 0.1837], ["Ga", 0.0, 0.5, 0.2263], ["Ga", 0.1667, 0.8333, 0.2263], ["Ga", 0.0, 0.0, 0.2263], ["Ga", 0.1667, 0.3333, 0.2263], ["Ga", 0.3333, 0.6667, 0.2263], ["Ga", 0.3333, 0.1667, 0.2263], ["Ga", 0.5, 0.5, 0.2263], ["Ga", 0.6667, 0.8333, 0.2263], ["Ga", 0.5, 0.0, 0.2263], ["Ga", 0.6667, 0.3333, 0.2263], ["Ga", 0.8333, 0.6667, 0.2263], ["Ga", 0.8333, 0.1667, 0.2263], ["N", 0.1667, 0.6667, 0.2402], ["N", 0.3333, 1.0, 0.2402], ["N", 0.1667, 0.1667, 0.2402], ["N", 0.3333, 0.5, 0.2402], ["N", 0.5, 0.8333, 0.2402], ["N", 0.5, 0.3333, 0.2402], ["N", 0.6667, 0.6667, 0.2402], ["N", 0.8333, 1.0, 0.2402], ["N", 0.6667, 0.1667, 0.2402], ["N", 0.8333, 0.5, 0.2402], ["N", 0.0, 0.8333, 0.2402], ["N", 1.0, 0.3333, 0.2402], ["H", 0.3333, 1.0, 0.2625], ["H", 0.1667, 0.1667, 0.2625], ["H", 0.3333, 0.5, 0.2625], ["H", 0.5, 0.8333, 0.2625], ["H", 0.6667, 0.6667, 0.2625], ["H", 0.6667, 0.1667, 0.2625], ["H", 0.8333, 0.5, 0.2625], ["H", 0.0, 0.8333, 0.2625], ["H", 1.0, 0.3333, 0.2625], ["O", 0.6196, 0.4561, 0.9141], ["Ti", 0.3013, 0.6537, 0.7132], ["Ti", 0.1452, 0.1787, 0.8299], ["Ti", 0.5694, 0.7277, 0.8839], ["Ti", 0.5199, 0.8441, 0.6739], ["O", 0.5381, 0.0198, 0.6523], ["O", 0.1802, 0.0593, 0.8057], ["O", 0.3257, 0.8352, 0.9162], ["O", 0.4593, 0.1446, 0.9174], ["O", 0.5691, 0.5728, 0.8106], ["O", 0.1513, 0.5159, 0.6967], ["Ti", 0.0195, 0.8571, 0.8154], ["O", 0.4932, 0.5096, 0.8682], ["O", 0.9449, 0.9338, 0.9026], ["Ti", 0.0704, 0.7375, 0.7494], ["Si", 0.9131, 0.9846, 0.8721], ["Ti", 0.9263, 0.5954, 0.8692], ["O", 0.3019, 0.5755, 0.8072], ["O", 0.9972, 0.4962, 0.6546], ["Ti", 0.0076, 0.3311, 0.8835], ["O", 0.2955, 0.1743, 0.6489], ["O", 0.6201, 0.7831, 0.9586], ["O", 0.5665, 0.2333, 0.6972], ["O", 0.7069, 0.7111, 0.904], ["O", 0.3999, 0.7238, 0.6486], ["Ti", 0.9422, 0.5317, 0.6952], ["O", 0.5066, 0.7138, 0.8442], ["O", 0.3265, 0.6338, 0.959], ["O", 0.0721, 0.7714, 0.7875], ["O", 0.9841, 0.4663, 0.8587], ["O", 0.4494, 0.6196, 0.9163], ["Ti", 0.5967, 0.4267, 0.7949], ["O", 0.235, 0.7042, 0.8608], ["Ti", 0.1722, 0.1811, 0.6724], ["O", 0.0234, 0.7065, 0.9001], ["O", 0.7898, 0.5345, 0.6886], ["O", 0.2222, 0.6903, 0.7495], ["O", 0.3275, 0.0484, 0.7563], ["O", 0.9878, 0.0045, 0.6508], ["O", 0.2216, 0.1983, 0.8663], ["Ti", 0.6529, 0.641, 0.9393], ["O", 0.5016, 0.4778, 0.9608], ["Ti", 0.6024, 0.4126, 0.6796], ["Ti", 0.3316, 0.9844, 0.9418], ["Ti", 0.6662, 0.1821, 0.6761], ["O", 0.7951, 0.2404, 0.7839], ["O", 0.011, 0.7326, 0.8435], ["O", 0.8178, 0.179, 0.9606], ["O", 0.6817, 0.0286, 0.6975], ["Ti", 0.2916, 0.4361, 0.9333], ["O", 0.1594, 0.8579, 0.9606], ["O", 0.1968, 0.9805, 0.9136], ["O", 0.226, 0.1978, 0.7488], ["Ti", 0.8405, 0.1046, 0.7878], ["O", 0.695, 0.8598, 0.6508], ["O", 0.1917, 0.3379, 0.9629], ["O", 0.2751, 0.3149, 0.6977], ["Ti", 0.8395, 0.0379, 0.7126], ["O", 0.8407, 0.796, 0.8075], ["O", 0.4826, 0.7129, 0.7019], ["O", 0.5695, 0.8679, 0.9032], ["O", 0.8624, 0.3345, 0.6983], ["Ti", 0.0156, 0.8811, 0.9333], ["O", 0.0515, 0.5251, 0.8009], ["Si", 0.2011, 0.0478, 0.7367], ["Ti", 0.2152, 0.8243, 0.8853], ["O", 0.3167, 0.3294, 0.8134], ["O", 0.6679, 0.3182, 0.6498], ["O", 0.9963, 0.178, 0.6956], ["O", 0.3269, 0.5269, 0.7435], ["O", 0.9411, 0.1445, 0.8736], ["O", 0.6605, 0.3254, 0.9599], ["O", 0.7398, 0.5202, 0.8628], ["Ti", 0.2203, 0.8825, 0.6852], ["O", 0.4714, 0.3662, 0.7647], ["O", 0.936, 0.5534, 0.7415], ["O", 0.9974, 0.1767, 0.8098], ["O", 0.2976, 0.9859, 0.8642], ["O", 0.6961, 0.9389, 0.8036], ["O", 0.1362, 0.3098, 0.6497], ["Ti", 0.4617, 0.788, 0.9367], ["O", 0.0801, 0.7324, 0.7034], ["O", 0.8443, 0.7318, 0.6498], ["O", 0.0067, 0.9886, 0.9597], ["O", 0.1835, 0.8535, 0.6489], ["Ti", 0.158, 0.5553, 0.8361], ["O", 0.0128, 0.9839, 0.8459], ["Ti", 0.9976, 0.3292, 0.6726], ["O", 0.1483, 0.4057, 0.9089], ["Ti", 0.2008, 0.5338, 0.7707], ["O", 0.5406, 0.479, 0.6511], ["O", 0.9627, 0.4726, 0.9606], ["O", 0.5333, 0.4623, 0.7121], ["Ti", 0.3972, 0.5051, 0.8318], ["O", 0.8257, 0.6964, 0.957], ["Ti", 0.9036, 0.4244, 0.7753], ["Ti", 0.8239, 0.3252, 0.9435], ["O", 0.4626, 0.942, 0.9614], ["O", 0.5046, 0.2433, 0.8059], ["O", 0.3436, 0.3062, 0.9187], ["Ti", 0.6797, 0.7915, 0.8222], ["O", 0.5014, 0.2799, 0.8692], ["O", 0.1882, 0.4206, 0.8507], ["O", 0.0454, 0.3931, 0.7572], ["O", 0.8668, 0.3261, 0.9048], ["Si", 0.8413, 0.8641, 0.6627], ["Ti", 0.3316, 0.1438, 0.8839], ["Ti", 0.3485, 0.1812, 0.7836], ["O", 0.8455, 0.2065, 0.6502], ["Si", 0.588, 0.4412, 0.8789], ["O", 0.3561, 0.8417, 0.6964], ["Ti", 0.3739, 0.3909, 0.7308], ["Ti", 0.4863, 0.2984, 0.9387], ["O", 0.0608, 0.9014, 0.7428], ["O", 0.7709, 0.4756, 0.7875], ["O", 0.8583, 0.0509, 0.7518], ["O", 0.2148, 0.0439, 0.7008], ["O", 0.3629, 0.1487, 0.9649], ["O", 0.7552, 0.8688, 0.8598], ["O", 0.839, 0.8841, 0.6976]]}, "definitions": "The barrier for holes is the channel's valence edge less the insulator's, and that for electrons is the insulator's conduction edge less the channel's. By our own rule, the glass's valence edge passes over one filled level for every 20 anions, which in oxides usually puts it 0.2 to 0.7 eV under the highest, and with nitrogen can put it further. Its conduction edge passes over up to as many empty levels that are spread over fewer than ten atoms.", "run_times": ["r²SCAN and HSE06 on the channel's crystal (4 atoms): 11 s on 16 vCPUs (Intel Xeon).", "melt, quench and vibrations of the glass with PET-MAD, 6 runs (108 atoms): 3,238 to 3,544 s each on 4 vCPUs (AMD EPYC).", "r²SCAN relaxation of the glass in the DFT code, 6 runs (108 atoms): 211 to 749 s each on 16 vCPUs (AMD EPYC, Intel Xeon).", "levels of the glass in the DFT code, once with HSE06 and twice with dielectric-dependent PBE0, 6 runs (108 atoms): 334 to 877 s each on 16 vCPUs (AMD EPYC, Intel Xeon).", "melt and quench of the insulator on the channel with PET-MAD, 10 runs (288 atoms): 1,422 to 3,079 s each on 16 vCPUs (AMD EPYC, Intel Xeon).", "r²SCAN relaxation of the stack in the DFT code, 10 runs (378 atoms): 471 to 1,401 s each on 16 vCPUs (AMD EPYC, Intel Xeon)."]}